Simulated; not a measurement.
{"formula": "Ba3Fe2ZrO8", "space_group": "P-3m1", "property": "magnetic ground state among collinear orders", "method": {"name": "r²SCAN+U (U = 2.5 eV on Fe)", "program": "dft", "known_error": "On oxides and halides with a U in our tests, it told rightly whether a magnet has a net moment or is an antiferromagnet in 158 of 184, missed measured ordered moments by 0.3 μB on average, and gave an order to 10 of 11 that really have none. Its competing phases and elements may have used any of our builds. Put on one zero, their energies agreed within 0.13 meV per atom in nine of ten, but about one magnetic run in fifty ended in another state."}, "notes": ["The moments are spins alone, and a site's is that within a sphere whose radius is about 0.4 of its atom's shortest bond.", "A label such as O1 counts that element's sites, in the structure's order.", "In our tests on oxides, the gap in r²SCAN with a U missed measured ones by 0.5 eV on average, and was about as often too wide as too narrow."], "caution": "Some of these results are doubtful; see the notes after them.", "values": {"magnetic_order": "antiferromagnetic", "kind_of_order_is_decided_in_this_method": true, "net_moment_μB_per_formula_unit": 0.0, "site_moments_μB": {"Fe": [3.63, -3.63], "O1": [0.25, -0.25], "O2": [0.13, -0.13]}, "list_of_orders": [{"order": "the ground state's order (spins opposed in all of the Fe–Fe pairs at 4.74 Å and all at 5.39 Å)", "energy_meV_per_magnetic_atom": -14.5}, {"order": "spins opposed in none of the Fe–Fe pairs at 4.74 Å and all at 5.39 Å", "energy_meV_per_magnetic_atom": -12.6}, {"order": "spins opposed in 2/3 of the Fe–Fe pairs at 4.74 Å and 1/3 at 5.39 Å", "energy_meV_per_magnetic_atom": -12.5}, {"order": "spins opposed in 1/3 of the Fe–Fe pairs at 4.74 Å and 1/3 at 5.39 Å", "energy_meV_per_magnetic_atom": -12.4}, {"order": "parallel spins", "energy_meV_per_magnetic_atom": 0}]}, "structure": {"cell": {"a": 5.882, "c": 7.485}, "sites": [["Ba", "1a", 0, 0, 0], ["Ba", "2d", "1/3", "2/3", 0.341], ["Fe", "2d", "1/3", "2/3", 0.7795], ["Zr", "1b", 0, 0, 0.5], ["O", "2d", "1/3", "2/3", 0.0184], ["O", "6i", 0.1642, 0.8358, 0.6689]], "relaxed_in": "r²SCAN+U (U = 2.5 eV on Fe)", "starting_structure": "a calculated one from the Alexandria database"}, "ground_state": {"method": "r²SCAN+U", "program": "dft", "energy_above_hull_meV_per_atom": 62}, "notes_on_the_results": {"notes": ["By their coarse meshes of k-points, the list's energies can be several meV off.", "Spins are opposed in all of the Fe–Fe pairs at 4.74 Å and in all at 5.39 Å. The spins form alternating (001) layers, 3.3 to 4.2 Å apart.", "This is the lowest state found from nine collinear starts. The list's distances and energies, per Fe, are from rougher runs with fewer k-points, on the structure relaxed from parallel spins. With the full k-points, and relaxed only where that promised a gain, this state lies 14.5 meV per Fe below parallel spins. Relaxing this order promised next to no gain, so its structure is the one to which the parallel start relaxed. The list leaves out further states, from −7.3 up."]}}